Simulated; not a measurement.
{"formula": "VCoSn", "space_group": "F-43m", "property": "band gap under pressure", "method": {"name": "r²SCAN, from cells of slightly less and more volume with the shape and atoms relaxed, at 0 K", "program": "dft", "known_error": "In our tests of r²SCAN on nine mostly stiff crystals without moments, the gap's dE/d ln V was on average 1.0 eV from the measured one and its dE/dP 7 meV per GPa, though a soft crystal's error per GPa can be many times that."}, "notes": ["The slopes leave out spin–orbit coupling, which can change them.", "The remaining notes are on the crystal's structure and ground state.", "r²SCAN puts the magnetic metals Cr, Fe and Co too low in energy beside many of their compounds, so one that has been made can seem unstable, most of all where that element is among its competing phases.", "In an intermetallic compound, boride, carbide or silicide of a transition metal, the gap in r²SCAN can be too wide as well as too narrow."], "caution": "Some of these results are doubtful; see the notes after them.", "structure": {"cell": {"a": 5.762}, "sites": [["V", "4a", 0, 0, 0], ["Co", "4c", 0.25, 0.25, 0.25], ["Sn", "4b", 0.5, 0.5, 0.5]], "relaxed_in": "r²SCAN", "starting_structure": "a calculated one from the Alexandria database"}, "values": {"gap_slope_with_pressure_meV_per_GPa": 3.8, "gap_slope_with_log_volume_eV": -0.63, "least_direct_gap_slope_with_log_volume_eV": -1.49, "hydrostatic_bulk_modulus_GPa": 163}, "ground_state": {"method": "r²SCAN", "program": "dft", "energy_above_hull_meV_per_atom": 11, "band_gap_eV": 0.86, "band_gap_with_spin_orbit_eV": 0.85, "magnetic_order": "none"}, "notes_on_the_results": {"notes": ["With 2% less and more volume (steps of 0.02 in ln V), and the shape and atoms relaxed, the pressure changes by +3.41 and −3.12 GPa, which is a bulk modulus of 163 GPa.", "The r²SCAN gap changes by +13 meV when squeezed and by −12 meV when stretched, so dE/d ln V is −0.63 eV and dE/dP is 3.8 meV per GPa.", "The least direct gap changes by +30 meV when squeezed and by −30 meV when stretched, so its dE/d ln V is −1.49 eV and its dE/dP is 9.1 meV per GPa.", "A slope of under 1 eV in the volume is within the method's error, so even its sign is unsure."]}, "run_times": {"this_property": ["r²SCAN relaxation in a fixed cell, 3 runs (3 atoms, 9×9×9 k-mesh, 1 step): 8 to 9 s each on 4 vCPUs (AMD EPYC), summing to 25 s.", "r²SCAN single point with band energies, 3 runs (3 atoms, bands at 34 k-points): from 6 s (432 k-points) to 7 s (8×8×8 k-mesh) on 4 vCPUs (AMD EPYC), summing to 20 s.", "Together these used 3.0 vCPU-minutes."]}}